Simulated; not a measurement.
{"formula": "LaRhAl", "space_group": "Pnma", "property": "orbital make-up of the electronic states", "method": {"name": "r²SCAN, with Löwdin's projections of the states", "program": "our DFT code", "known_error": "In our tests on 61 crystals, our DFT code and VASP agreed within 0.05 eV on a centre and 1 point on a share nine times in ten, but another choice of orbitals often changes a share by 10 to 60% of itself, and typically moves a centre by 0.1 eV, or by 0.3 for an early metal's d and 0.7 for a metal's p."}, "notes": ["Our DFT code projects the states on free atoms' orbitals, made orthogonal by Löwdin's method, and our own script averages over energy, so counts and shares are approximate.", "A shell's centre is the mean energy of the middle 80% of its filled states, over all its element's atoms, and its marks are the means around their 10% and 90% points. Its count includes its share of the bonds, so a formally empty shell has one too.", "Energies are from the Fermi level, and states are counted down to −12 eV, or −17 for La 5d and Al 3p. A shell may have gaps between its marks, so its centre is a mean and needn't be a level. Weight in a distant band can pull a mark far out, and the centre too.", "Densities of states are of both spins, and are converged to about 5%, except beside narrow peaks and in dips. Those at the Fermi level are averaged over about 0.1 eV, so beside a steep edge they take in its tail.", "The rest of the states lies in shells that aren't named, such as most elements' outer s, or in no orbital, as between the atoms. Most metals' empty p shells aren't projected on, so their neighbours' counts and shares take in part of that weight.", "The d shell of La is wide enough to take in part of the neighbours' states, so its weight in the filled states and at the Fermi level can be too high.", "The f shell of La is empty in the free atom, so its count is mixed in from other states, and its weight in the filled states and at the Fermi level depends much on the projection."], "caution": "The crystal's structure or ground state is in some doubt; see the notes after the results.", "values": {"filled_shells": {"La 5d": {"electrons_per_atom": 2.2, "centre_eV": -2.35, "lower_mark_eV": -5.2, "upper_mark_eV": -0.3}, "La 4f": {"electrons_per_atom": 0.2, "centre_eV": -1.78, "lower_mark_eV": -3.5, "upper_mark_eV": -0.3}, "Rh 4d": {"electrons_per_atom": 8.4, "centre_eV": -2.48, "lower_mark_eV": -3.6, "upper_mark_eV": -1.5}, "Al 3p": {"electrons_per_atom": 1.9, "centre_eV": -2.61, "lower_mark_eV": -5.6, "upper_mark_eV": -0.3}}, "states_at_the_fermi_level_per_eV_per_atom": 0.6, "mean_states_per_eV_per_atom_in_ranges_from_the_fermi_level": {"−1.5 to 0 eV": 0.58, "−0.3 to 0 eV": 0.65, "0 to 0.3 eV": 0.55, "0 to 1.5 eV": 0.62}, "shares_at_the_fermi_level_percent": {"La 5d": 38, "Al 3p": 28, "Rh 4d": 18, "La 4f": 4, "the rest": 11}, "states_at_the_fermi_level_per_eV_per_atom_of_its_element": {"La 5d": 0.69, "La 4f": 0.08, "Rh 4d": 0.33, "Al 3p": 0.5}}, "structure": {"cell": {"a": 7.12, "b": 4.321, "c": 8.191}, "sites": [["La", "4c", 0.0448, 0.25, 0.179], ["Rh", "4c", 0.2696, 0.25, 0.8858], ["Al", "4c", 0.1256, 0.25, 0.5592]], "relaxed_in": "r²SCAN", "starting_structure": "a calculated one from the Alexandria database"}, "ground_state": {"method": "r²SCAN", "program": "our DFT code", "energy_above_hull_meV_per_atom": 6, "magnetic_order": "none"}, "notes_on_the_results": {"notes": ["Within 1.5 eV of the Fermi level the density of states, per eV and atom and averaged over about 0.1 eV, is highest (0.96) at +1.30 eV. Within 1.5 eV of the Fermi level it is lowest (0.33) at +0.50 eV.", "The remaining notes are on the crystal's structure and ground state.", "The crystal lies 6 meV per atom above another structure of this formula, one from the Materials Project in space group Pnma too but with its atoms arranged differently."]}, "run_times": {"this_property": ["Our DFT code, r²SCAN single point with density of states (12 atoms, 200 k-points, 1,080-point k-mesh for the density of states): 26 s on 16 vCPUs (AMD EPYC)."]}}